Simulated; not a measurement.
{"property": "adsorption energy", "adsorbate": "WF6", "adsorbate_name": "tungsten hexafluoride", "adsorbate_formula": "F6W", "surface": "bare ZrN(100)", "series": ["Adsorption of WF6 on the bare (100) faces of cubic nitrides and carbides, changing the compound"], "definition": "The energy of the slab with one adsorbate, less those of the relaxed clean slab and the free adsorbate, so that a negative one means binding. It has no zero-point, thermal or spin–orbit term.", "method": "Plane-wave PAW DFT, with a dipole correction and Gaussian smearing of 0.2 eV, extrapolated to none. r²SCAN+rVV10 relaxed the slabs at a cutoff of 570 eV with a shifted 2×2 mesh, and their energies are single points with a Γ-centred 3×3 mesh. rev-vdW-DF2 and vdW-DF2 each relaxed the lowest structure and its references again, with no search of its own (so a looser form may be lower in it) and with the slab scaled to its own lattice, at 510 eV (570 for vdW-DF2). The free adsorbate is in a box, at Γ with 0.01 eV of smearing. The DFT code's cutoffs are the middle of a smooth edge, and its single points have its search for lower electronic states. The slab's runs have no spin, and that with the adsorbate was tested for a magnetic state.", "slab": "The slab was cut from the bulk crystal, with 4 atomic layers. The lowest 2 are held at the bulk's places. Its cell has 52 Zr and 52 N, and one adsorbate on one side, which is 0.73 per nm².", "search": "The learned potential PET-MAD with D3 and another learned potential proposed poses from 240 starts and 48 further moves. DFT took a few steps in 6 trials, and went on to relax 3. The search was for the whole molecule, and didn't look for its reactions, whose products may lie much lower. Starts were put in contact, so a barrier may lie between the gas and a structure here.", "known_errors": "Against 5 measured energies of small molecules on RuO₂, IrO₂ and TiN, r²SCAN+rVV10 failed our check. It missed them by 0.47 eV on average (41% of their mean), mostly binding too strongly. The other methods' errors in the energies were 31% in rev-vdW-DF2, 17% in vdW-DF2 and 36% in RPBE. None of those adsorbates had F or W. Against the RPA on its own structures, on Cu, Ru, Mo and TiN, r²SCAN+rVV10 bound molecules more strongly by 0.42 eV on average (44%, in 38 cases), and atoms and radicals by 0.45 eV (12%, in 17). rev-vdW-DF2 did so by 21% and 13%. In 70 random cases, two searches that were at least as thorough as this one differed by over 0.05 eV in five (by up to 1.2 eV, or about 50%), and in a sixth only one of them found a minimum with the molecule whole. So a lower structure is missed in a few per cent or more. In 25 cases, 1.3 to 2 times the area moved the energy by 0.02 eV on average (1%), and 0.19 at most. On ten metallic faces two more held layers moved CO's and O's energies by 0.06 eV on average (2%), and by 0.13 at most.", "adsorption_energy_eV": {"r²SCAN+rVV10": -5.23, "rev-vdW-DF2": -4.39, "vdW-DF2": -4.53}, "agreement": "The 3 functionals agree on the sign. They span 0.84 eV, or 16% of r²SCAN+rVV10's value.", "log10_of_the_desorption_rate_per_s": {"about": "Only an estimate, which takes the binding energy for the barrier. Its prefactor of 1e16 per second is assumed, and could be off by two or three powers of ten. Each 0.1 eV of error in the energy is about another, and r²SCAN+rVV10 mostly binds too strongly, so the true rate is probably higher, and may lie outside the range. A reaction may come first.", "150 °C": {"r²SCAN+rVV10": -46, "range_over_the_functionals": [-46, -36]}, "300 °C": {"r²SCAN+rVV10": -30, "range_over_the_functionals": [-30, -23]}}, "in_r²SCAN+rVV10": {"geometry": {"about": "A bond here is a distance within 0.4 Å of the sum of two covalent radii, or 0.3 Å with H.", "binding": "Its W is bonded to 1 N of the surface; 4 of its F are each bonded to 1 Zr of the surface.", "bonds_to_the_surface": {"adsorbate W (which had bonds to 6 F) to surface N (which had bonds to 5 Zr)": {"ang": [2.14], "bond_index_ICOBI": [0.53]}, "adsorbate F (which had bonds to 1 W) to surface Zr (which had 5 N among its neighbours)": {"ang": [2.14, 2.14, 2.17, 2.17], "bond_index_ICOBI": [0.39, 0.39, 0.35, 0.35]}}, "height_of_its_lowest_F_over_the_outermost_N_and_Zr_ang": 2.12, "its_most_changed_bonds_free_and_adsorbed_ang": {"W–F": [[1.838, 2.097], [1.838, 2.096], [1.838, 2.06], [1.838, 2.059]]}, "largest_move_in_the_slab_but_for_H_ang": {"Zr": 0.18}, "shortest_distance_to_its_periodic_images_ang": 7.71}, "parts_of_the_energy_eV": {"straining_the_slab": 0.91, "straining_the_adsorbate": 5.74, "joining_the_two_in_those_shapes": -11.88}, "rVV10's_term_within_the_whole_eV": -0.49, "bader_charges_e": {"net_on_the_adsorbate's_atoms": -1.82, "at_its_closest_bonds_before_and_after": {"adsorbate W (which had bonds to 6 F)": [3.51, 2.44], "surface N (which had bonds to 5 Zr)": [-1.93, -1.87], "adsorbate F (which had bonds to 1 W)": [-0.58, -0.74], "surface Zr (which had 5 N among its neighbours)": [1.99, 2.21]}}, "dipole_of_the_free_adsorbate_debye": 0.0, "work_function_clean_and_covered_eV": [2.29, 4.18], "d_band_centre_of_the_clean_site_from_the_fermi_level_eV": {"Zr": 1.4}, "other_relaxed_structures": [{"binding": "Its W is bonded to 1 N and 1 Zr of the surface; 5 of its F are each bonded to 1 Zr of the surface.", "closest_bonds": ["adsorbate W (which had bonds to 6 F) to surface Zr (which had 5 N among its neighbours), 2.70 Å", "adsorbate W (which had bonds to 6 F) to surface N (which had bonds to 5 Zr), 2.15 Å"], "energy_from_the_same_zero_eV": -5.22}], "structure": {"about": "In Å, from the slab's nearest atom, with z along the outward normal.", "cell_ang": [[11.67, 0.0, 0.0], [0.0, 11.67, 0.0], [0.0, 0.0, 28.0]], "adsorbate": ["W 2.64 0.24 2.07", "F 2.11 -1.75 2.12", "F 1.93 2.21 2.06", "F 4.27 1.50 2.12", "F 4.20 -0.80 2.55", "F 0.55 0.13 2.06", "F 2.44 0.38 3.97"], "nearest_atoms_of_the_slab": ["Zr 0.00 0.00 0.00", "Zr 1.84 2.76 0.00", "N 2.30 0.46 -0.03", "Zr 2.76 -1.80 0.04", "Zr 4.57 0.91 0.05", "N 4.10 3.19 -0.11", "N 0.48 -2.25 -0.11", "N 5.04 -1.35 -0.12", "N -0.40 2.27 -0.06", "N 6.81 1.37 -0.02", "N 3.20 -4.05 -0.02", "N -2.18 -0.43 -0.01", "N 1.40 4.95 -0.01", "Zr 6.35 3.62 -0.14", "Zr 0.95 -4.48 -0.14"]}}, "as_the_other_functionals_relaxed_it": {"rev-vdW-DF2": {"lattice_longer_by_percent": 0.0, "bond_from_its_W_to_N_ang": 2.13}, "vdW-DF2": {"lattice_longer_by_percent": 2.4, "binding": "4 of its F are each bonded to 1 Zr of the surface; its W is bonded to 1 N of the surface.", "bond_from_its_F_to_Zr_ang": 2.17}}, "orbital_levels_from_the_vacuum_eV": {"about": "An empty level within 1.2 eV of the vacuum is left out.", "r²SCAN+rVV10": {"free_adsorbate": {"highest_filled": -11.17, "lowest_empty": -5.23}}}, "runs_below": "They are those on the slab with its adsorbate, and any that ran out of memory. The references' had like inputs, and are left out with their warnings. The first steps were stopped after six on purpose, which the DFT code can call a failure.", "run_times": ["relaxations with a learned potential, and not DFT (111 atoms): 32 s on one shared H100.", "search for poses with the learned potential PET-MAD-S 1.6.0 and D3 (111 atoms): 786 s on 16 vCPUs (AMD EPYC).", "r²SCAN+rVV10 first steps from several poses in the DFT code, 2 runs (111 atoms): 823 to 1,436 s each on 8 vCPUs (AMD EPYC, Intel Xeon).", "r²SCAN+rVV10 relaxation, 2 runs (111 atoms): 216 to 487 s each on 8 vCPUs (Intel Xeon).", "r²SCAN+rVV10 single point (111 atoms): 602 s on 32 vCPUs (AMD EPYC).", "r²SCAN+rVV10 single point (111 atoms): 468 s on 16 vCPUs (Intel Xeon).", "rev-vdW-DF2 relaxation (111 atoms): 419 s on 8 vCPUs (Intel Xeon).", "rev-vdW-DF2 single point (111 atoms): 157 s on 16 vCPUs (Intel Xeon).", "vdW-DF2 relaxation (111 atoms): 632 s on 8 vCPUs (Intel Xeon).", "vdW-DF2 single point (111 atoms): 153 s on 16 vCPUs (AMD EPYC)."]}